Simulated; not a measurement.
{"formula": "RbLaO2", "space_group": "R-3m", "property": "refractive index and optical absorption", "method": {"name": "r²SCAN by independent particles, moved to HSE06's gap, without excitons, local fields, phonons or spin–orbit coupling", "program": "dft", "known_error": "In our tests on 54 crystals with direct gaps over 1.2 eV, it missed the refractive index measured below the gap by 3% on average, while Abbe numbers were about a quarter too high, and absorption near the edge was often only half the measured."}, "notes": ["r²SCAN misplaces the f levels of La, so the transitions from or to them are unreliable.", "Coordinates of k are in the reciprocal axes of the conventional cell.", "The remaining notes are on the crystal's structure and ground state.", "The gap in r²SCAN is typically 20 to 30% too narrow, by our tests."], "caution": "Some of these results are doubtful; see the notes after them.", "structure": {"cell": {"a": 3.738, "c": 19.607}, "sites": [["Rb", "3a", 0, 0, 0], ["La", "3b", 0, 0, 0.5], ["O", "6c", 0, 0, 0.2275]], "relaxed_in": "r²SCAN", "starting_structure": "a measured one from the Crystallography Open Database"}, "values": {"refractive_index_at_long_wavelengths": 1.85, "electronic_permittivity": 3.42, "refractive_index_at_589_nm": 1.88, "refractive_index_at_589_nm_by_polarisation": {"across c": 1.91, "along c": 1.82}, "birefringence_at_long_wavelengths": 0.081, "birefringence_at_589_nm": 0.088, "abbe_number": 36, "onset_of_direct_absorption_at_1_per_μm_eV": 4.92, "onset_above_band_gap_eV": 0.06, "onset_of_direct_absorption_at_10_per_μm_eV": 5.53, "direct_absorption_at_589_nm_per_μm": 0, "efficiency_of_an_ideal_solar_cell_0.5_μm_thick_by_direct_absorption_percent": 0.0}, "ground_state": {"method": "r²SCAN", "program": "dft", "energy_above_hull_meV_per_atom": 0, "magnetic_order": "none"}, "notes_on_the_results": {"notes": ["Every transition is moved up by 0.98 eV, which makes the least direct gap 4.86 eV, as in HSE06. That is also its band gap.", "The transition across r²SCAN's least direct gap, at the zone-boundary point k = (0, 0.5, 1), is weak: its Kane energy 2|p|²/m is 0.48 eV, as a mean over polarisations (0.71 across c and 0.02 along c). That is summed over the 2 transitions within about 0.03 eV of the lowest. No transition at that point up to 3.0 eV higher has a mean Kane energy of 1 eV.", "Some polarisation reaches 1 per μm at 4.90 eV, and at 5.10 eV all of them do, a spread of 0.20 eV. By axis, it is first reached at 4.90 eV across c and 5.10 eV along c.", "Up to 12 eV, the mean ε₂, smoothed, has peaks of 4.1 at 7.6 eV and 5.2 at 9.9 eV.", "Spin–orbit coupling, which is left out, narrows the band gap by 0.08 eV, and may move the onsets by as much.", "The onsets share the error of HSE06's gap. In our tests on crystals other than halides to which it gave 4 to 6 eV, HSE06 missed 14 measured band gaps by 0.4 eV on average, nearly always too narrow, and 28 edges of absorption by as much, either way."]}, "run_times": {"this_property": ["HSE06 single point with band energies (4 atoms, 64 k-points, bands at 3 k-points): 7 s on 16 vCPUs (AMD EPYC).", "r²SCAN single point with independent-particle optics, 2 runs (4 atoms, 242 k-points): 3 s (1 k-point for the optics, 21 empty bands) and 48 s (29 empty bands) on 4 vCPUs (AMD EPYC).", "Together these used 5.3 vCPU-minutes."]}}